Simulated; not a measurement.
{"formula": "CrGeSe3", "space_group": "P2_1/m", "property": "electronic permittivity and Born charges", "method": {"name": "HSE06 perturbation theory, with the ions held, on the structure from r²SCAN+rVV10, in its magnetic order", "program": "dft", "known_error": "In our tests of HSE06 on 15 magnetic insulators, beside four in which it gave no value or didn't finish, the electronic permittivity was typically 6% from the measured one, and no crystal's mean error was much over 10%, except in two compounds of Eu, whose values were 20 and 51% too high, but no tested crystal was made of layers or chains."}, "notes": ["The indices and the reflectance, at normal incidence, hold well below the gap and above the vibrations, and the polarisability is by Clausius and Mossotti's relation. A single permittivity is a mean over directions, and the single index and the reflectance follow from the mean electronic permittivity. The principal indices are listed lowest first, and the birefringence is their spread.", "Tensors have x along a and y in the plane of a and b, and a Born tensor is that of the atom at its site's listed position, with a row for each direction of the field. An element's sites are numbered in the structure's order.", "The structure's stability wasn't tested in HSE06.", "The remaining notes are on the crystal's structure and ground state.", "A non-collinear magnetic order, of which none was calculated, may be lower.", "r²SCAN+rVV10 can choose the wrong magnetic order, or give one to a crystal that really has none."], "caution": "Some of these results are doubtful; see the notes after them.", "values": {"electronic_permittivity": 12.8, "refractive_index": 3.58, "principal_refractive_indices": [2.926, 3.82, 3.924], "birefringence": 0.998, "reflectance_below_the_gap": 0.318, "electronic_polarisability_Å3_per_formula_unit": 20.7, "electronic_permittivity_tensor": [[15.4, 0, -0.47], [0, 14.6, 0], [-0.47, 0, 8.59]], "born_charges_e": [{"site": "Cr", "mean": 1.35, "tensor": [[1.33, 0, 0.19], [0, 2.23, 0], [0, 0, 0.48]]}, {"site": "Ge", "mean": 3.26, "tensor": [[4.29, 0, 0.11], [0, 4.02, 0], [0.21, 0, 1.46]]}, {"site": "Se1", "mean": -1.48, "tensor": [[-2.05, 0, -0.36], [0, -1.8, 0], [0.17, 0, -0.59]]}, {"site": "Se2", "mean": -1.73, "tensor": [[-2.08, 0, 0.08], [0, -2.52, 0], [-0.17, 0, -0.6]]}, {"site": "Se3", "mean": -1.39, "tensor": [[-1.49, 0, -0.02], [0, -1.93, 0], [-0.2, 0, -0.75]]}]}, "structure": {"cell": {"a": 6.459, "b": 3.677, "c": 9.158, "beta": 88.84}, "sites": [["Cr", "2e", 0.0762, 0.25, 0.3354], ["Ge", "2e", 0.4308, 0.25, 0.7025], ["Se", "2e", 0.0797, 0.25, 0.8146], ["Se", "2e", 0.3914, 0.25, 0.166], ["Se", "2e", 0.7608, 0.25, 0.5105]], "relaxed_in": "r²SCAN+rVV10", "starting_structure": "a calculated one from the Alexandria database"}, "ground_state": {"method": "r²SCAN+rVV10", "program": "dft", "energy_above_hull_meV_per_atom": 47, "magnetic_order": "antiferromagnetic"}, "notes_on_the_results": {"notes": ["Those differ slightly, which adds to the error of any difference between the runs, and can by itself fail a check.", "The field's first k-mesh was too coarse, so HSE06's response is from a finer one.", "Light that passes straight through the layers has indices of 3.820 and 3.916, which differ by 0.097.", "Where the gap without exact exchange is narrow or closed, as it is here, HSE06's electronic permittivity can be far off.", "The remaining notes are on the crystal's structure and ground state.", "The crystal lies 47 meV per atom above another structure of this formula, one built by analogy with a form of CrGeTe₃, in space group R-3.", "Against the structure on which the magnetic orders were first compared, the lowest one's relaxation strains the crystal by up to 1.7% and shifts atoms by up to 0.09 Å.", "Calculated moments can open a gap as narrow as this crystal's in one that is really a metal, as r²SCAN's do in TaSe₂, though a real gap may also be wider."]}, "run_times": {"this_property": ["HSE06 single point (20 atoms, 18 k-points, spin-polarised): 52 s on 16 vCPUs (Intel Xeon).", "HSE06 DFPT permittivity and Born charges with their ground state (20 atoms, 18 k-points, spin-polarised): 1.8 h on 32 vCPUs (Intel Xeon).", "PBEsol+U single point, 12 runs (20 atoms, spin-polarised): from 7 s (15 k-points, light settings) to 28 s (18 k-points) on 4 vCPUs (Intel Xeon), summing to 3.3 min.", "PBEsol+U single point (20 atoms, 200 k-points, spin-polarised): 23 s on 16 vCPUs (AMD EPYC).", "PBEsol+U search for the lowest filling of the orbitals, 2 runs (20 atoms, 8 k-points, spin-polarised, light settings): 16 to 50 s each on 4 vCPUs (Intel Xeon).", "PBEsol+U single point with band energies, 3 runs (20 atoms, 200 k-points, spin-polarised): from 27 s (bands at 15 k-points) to 2.6 min (bands at 176 k-points) on 16 vCPUs (Intel Xeon), summing to 3.9 min.", "HSE06 DFPT permittivity and Born charges with their ground state (20 atoms, 72 k-points, further k-points of its own for the field's response, spin-polarised): 90 min on 32 vCPUs (Intel Xeon).", "Together these used 106 vCPU-hours."]}}